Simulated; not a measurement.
{"formula": "Ba4BiInO8", "space_group": "Cmmm", "property": "orbital make-up of the electronic states", "method": {"name": "r²SCAN, with Löwdin's projections of the states", "program": "our DFT code", "known_error": "In our tests on 61 crystals, our DFT code and VASP agreed within 0.05 eV on a centre and 1 point on a share nine times in ten, but another choice of orbitals often changes a share by 10 to 60% of itself, and typically moves a centre by 0.1 eV, or by 0.3 for an early metal's d and 0.7 for a metal's p."}, "notes": ["Our DFT code projects the states on free atoms' orbitals, made orthogonal by Löwdin's method, and our own script averages over energy, so counts and shares are approximate.", "A shell's centre is the mean energy of the middle 80% of its filled states, over all its element's atoms, and its marks are the means around their 10% and 90% points. Its count includes its share of the bonds, so a formally empty shell has one too.", "What a shell has below the lowest energy that is counted, as in the 2s bands of N, O and F, is left out, so its count can be short.", "Energies are from the valence-band top, and states are counted down to −12 eV, or −17 for Ba 5p, Bi 6s and In 5s. A shell may have gaps between its marks, so its centre is a mean and needn't be a level. Weight in a distant band can pull a mark far out, and the centre too.", "The shares of the highest filled and the lowest empty state are means over any states that are degenerate with them. Those within 0.3 eV can differ, since a flatter band nearby can outweigh that state.", "The rest of the states lies in shells that aren't named, such as most elements' outer s, or in no orbital, as between the atoms. Most metals' empty p shells aren't projected on, so their neighbours' counts and shares take in part of that weight.", "The empty d shell of Ba is projected on for the shares, and not for the counts.", "The d shell of Ba is wide enough to take in part of the neighbours' states, so its weight in the filled states can be too high.", "These states are calculated without spin–orbit coupling, which would split Ba 5p, Bi 6p and In 5p.", "The remaining notes are on the crystal's structure and ground state.", "The gap of an oxide of Zn, Cd, In or tetravalent Sn in r²SCAN is often half the real one."], "values": {"filled_shells": {"Ba 5p": {"electrons_per_atom": 5.9, "centre_eV": -10.82, "lower_mark_eV": -11.1, "upper_mark_eV": -10.2}, "Bi 6s": {"electrons_per_atom": 1.0, "centre_eV": -8.65, "lower_mark_eV": -10.1, "upper_mark_eV": -7.1}, "Bi 6p": {"electrons_per_atom": 1.1, "centre_eV": -3.98, "lower_mark_eV": -5.8, "upper_mark_eV": -2.3}, "In 5s": {"electrons_per_atom": 0.6, "centre_eV": -5.2, "lower_mark_eV": -13.9, "upper_mark_eV": -1.8}, "In 5p": {"electrons_per_atom": 0.7, "centre_eV": -2.98, "lower_mark_eV": -8.1, "upper_mark_eV": -1.2}, "O 2p": {"electrons_per_atom": 5.2, "centre_eV": -1.48, "lower_mark_eV": -4.0, "upper_mark_eV": -0.3}}, "shares_within_0.3_eV_of_the_valence_band_top_percent": {"O 2p": 91, "Ba 5d": 4, "the rest": 5}, "shares_within_0.3_eV_of_the_conduction_band_bottom_percent": {"O 2p": 49, "Bi 6s": 20, "In 5s": 6, "Ba 5d": 5, "In 5p": 1, "the rest": 20}, "shares_of_the_highest_filled_state_percent": {"O 2p": 90, "Ba 5d": 3, "the rest": 7}, "shares_of_the_lowest_empty_state_percent": {"O 2p": 46, "Bi 6s": 18, "In 5s": 6, "Ba 5d": 6, "the rest": 25}}, "structure": {"cell": {"a": 6.022, "b": 13.324, "c": 6.026}, "sites": [["Ba", "4i", 0, 0.3556, 0], ["Ba", "4j", 0, 0.1472, 0.5], ["Bi", "2a", 0, 0, 0], ["In", "2c", 0.5, 0, 0.5], ["O", "4i", 0, 0.1596, 0], ["O", "4j", 0, 0.3395, 0.5], ["O", "8o", 0.2465, 0, 0.2436]], "relaxed_in": "r²SCAN", "starting_structure": "a calculated one, made by putting other elements into a structure from the Materials Project or the Crystallography Open Database and relaxing it with the learned potential PET-OMat"}, "ground_state": {"method": "r²SCAN", "program": "our DFT code", "energy_above_hull_meV_per_atom": 0, "magnetic_order": "none"}, "notes_on_the_results": {"notes": ["The highest energy at which Ba 5p holds most of the states is −10.37 eV, and the next band begins 1.40 eV above that."]}, "run_times": {"this_property": ["Our DFT code, r²SCAN single point with density of states, 2 runs (14 atoms, 100 k-points, 900-point k-mesh for the density of states): 24 to 25 s each on 16 vCPUs (AMD EPYC).", "Of these, the runs added for the analysis of the shells (methods run: r²SCAN) used 6.7 vCPU-minutes.", "Of these, the runs added for the analysis of the band edges (methods run: r²SCAN) used 6.4 vCPU-minutes.", "A calculation may also rest on runs that weren't added for it."]}}